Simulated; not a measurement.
{"formula": "Pd2Pt3Cu2", "space_group": "C2/m", "property": "Bader charges", "method": {"name": "r²SCAN, with Bader's analysis of the density", "program": "our DFT code", "known_error": "In our tests on over 100 crystals, our DFT code's and VASP's mean charges of an element differed by 0.01 e in the median, and by about 0.3 e at most, in perchlorates, where our DFT code's match a calculation with all the electrons."}, "notes": ["A Bader charge is not an oxidation state: in a salt it's usually smaller, and in an alloy it also counts how the atoms share the space.", "Our own script averages the atoms' charges, and gives any maximum of the density on a bond between two like atoms of a non-metal or metalloid to those atoms.", "Electrons between the atoms, as in an electride, count as an atom's unless the density has a maximum there.", "The values leave out spin–orbit coupling."], "values": {"mean_charges_e": {"Pd": -0.01, "Pt": -0.19, "Cu": 0.3}, "mean_basin_volumes_Å3": {"Pd": 15.1, "Pt": 16.1, "Cu": 10.7}}, "structure": {"cell": {"a": 12.646, "b": 2.7, "c": 6.649, "beta": 118.34}, "sites": [["Pd", "4i", 0.363, 0, 0.1743], ["Pt", "2a", 0, 0, 0], ["Pt", "4i", 0.2972, 0, 0.711], ["Cu", "4i", 0.0711, 0, 0.4326]], "relaxed_in": "r²SCAN", "starting_structure": "a calculated one from the Alexandria database"}, "ground_state": {"method": "r²SCAN", "program": "our DFT code", "energy_above_hull_meV_per_atom": 61, "magnetic_order": "none"}, "notes_on_the_results": {"notes": ["The remaining notes are on the crystal's structure and ground state.", "The crystal's relaxation began in space group P-1 with 7 atoms in the primitive cell, and ended within 0.03 Å of the higher symmetry of space group C2/m.", "Another structure of this formula, one from Alexandria in space group C2/m too but with its atoms arranged differently, lies 41 meV per atom below the crystal."]}, "run_times": {"this_property": ["Our DFT code, r²SCAN single point with Bader charges (7 atoms, 960 k-points): 46 s on 16 vCPUs (Intel Xeon)."]}}